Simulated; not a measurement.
{"formula": "Ta3Pt4", "space_group": "I4/mmm", "property": "relaxed structure and formation energy", "method": {"name": "r²SCAN", "program": "our DFT code", "known_error": "On alloys and other crystals with few anions or none in our tests, it missed measured formation enthalpies by 0.05 eV per atom and volumes by 1.5% on average. Its competing phases and elements may have used one too. Put on one zero, their energies agreed within 0.13 meV per atom in nine of ten, but about one magnetic run in fifty ended in another state."}, "notes": ["A learned potential took the relaxation's first steps, and DFT finished it. No distortion of lower symmetry was looked for, except any that an order of spins or orbitals brings, so the crystal may be unstable against one.", "The values with spin–orbit coupling rest on a further run, with no atom moved. All the others leave it out. In our tests on six compounds, our DFT code and VASP differed by 0.01 eV per atom on average in the coupling's effect on the formation energy.", "The hull is built from a list of measured and predicted phases of these elements, in the same method. Most of those were relaxed by a learned potential and then loosely by DFT, which in a few left the potential's cell as it was.", "In our tests the cohesive energies of 22 transition metals missed by 0.4 eV per atom on average, and a compound carries its elements' errors in proportion.", "The states at the Fermi level are averaged over about 0.1 eV.", "A label such as Ta1 counts that element's sites, in the structure's order.", "The formation energy is relative to bcc Ta and fcc Pt.", "Our list of phases has no other structure of this formula, so none was compared."], "values": {"formation_energy_eV_per_atom": -0.734, "energy_above_hull_meV_per_atom": 11, "cohesive_energy_eV_per_atom": 7.39, "band_gap_eV": 0.0, "states_at_fermi_level_per_eV_per_atom": 0.41, "unenhanced_sommerfeld_coefficient_mJ_per_K2_per_mol_of_atoms": 0.97, "density_g_per_cm3": 19.05, "volume_Å3_per_atom": 16.47, "magnetic_order": "none", "formation_energy_with_spin_orbit_eV_per_atom": -0.719, "band_gap_with_spin_orbit_eV": 0.0, "states_at_fermi_level_with_spin_orbit_per_eV_per_atom": 0.46, "dimensions_of_bonding": 3, "is_polar": false, "nearest_neighbours_Å": {"Ta–Pt": 2.7, "Pt–Pt": 2.74}, "neighbours": {"Ta1": "10 Pt (8 at 2.75 and 2 at 2.93 Å) and 4 Ta at 3.37 Å", "Ta2": "6 Pt (4 at 2.70, 1 at 2.83 and 1 at 3.05 Å) and 8 Ta (4 at 2.97 and 4 at 3.37 Å)", "Pt1": "6 Ta (4 at 2.70, 1 at 2.93 and 1 at 3.05 Å) and 4 Pt at 2.84 Å", "Pt2": "5 Pt (1 at 2.74 and 4 at 2.84 Å) and 5 Ta (4 at 2.75 and 1 at 2.83 Å)"}, "lowest_mixture_of_other_formulas": [{"formula": "TaPt", "space_group": "P4/mmm", "share_of_atoms": 0.571, "formation_energy_eV_per_atom": -0.69, "structure_is_by_analogy": true}, {"formula": "TaPt2", "space_group": "Cmcm", "share_of_atoms": 0.429, "formation_energy_eV_per_atom": -0.817, "structure_is_from": "the Materials Project"}], "energy_above_that_mixture_meV_per_atom": 11}, "structure": {"cell": {"a": 3.365, "c": 20.364}, "sites": [["Ta", "2a", 0, 0, 0], ["Ta", "4e", 0, 0, 0.2936], ["Pt", "4e", 0, 0, 0.1439], ["Pt", "4e", 0, 0, 0.4326]], "relaxed_in": "r²SCAN", "before_relaxation": {"source": "a calculated one from the Alexandria database", "space_group": "I4/mmm", "cell": {"a": 3.386, "c": 20.493}, "sites": [["Ta", "2a", 0, 0, 0], ["Ta", "4e", 0, 0, 0.2932], ["Pt", "4e", 0, 0, 0.1441], ["Pt", "4e", 0, 0, 0.4325]]}}, "notes_on_the_results": {"notes": ["The relaxed crystal is itself among the listed phases, one from Alexandria.", "No lower state came from starting with parallel spins."]}, "run_times": {"relaxation_and_ground_state": ["The learned potential PET-MAD, first guess at the structure, which DFT may not use (7 atoms): 14 s on 4 vCPUs (AMD EPYC).", "Our DFT code, r²SCAN single point, 5 runs (7 atoms): from 7 s (288 k-points, light settings) to 15 s (1,125 k-points) on 4 vCPUs (AMD EPYC), summing to 52 s.", "Our DFT code, r²SCAN relaxation (7 atoms, 324 k-points, 6 steps): 14 s on 4 vCPUs (AMD EPYC).", "Our DFT code, r²SCAN relaxation (7 atoms, 1,125 k-points, 4 steps): 9 s on 16 vCPUs (AMD EPYC).", "Our DFT code, r²SCAN single point with band energies (7 atoms, 400 k-points, bands at 198 k-points): 17 s on 4 vCPUs (AMD EPYC).", "Our DFT code, r²SCAN single point with density of states (7 atoms, 144 k-points, 1,152-point k-mesh for the density of states): 10 s on 4 vCPUs (AMD EPYC).", "Our DFT code, r²SCAN+SOC single point with density of states (7 atoms, 144 k-points, 1,152-point k-mesh for the density of states): 12 s on 16 vCPUs (AMD EPYC).", "Together these used 13 vCPU-minutes."]}}